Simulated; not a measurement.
{"formula": "K2EuI4", "space_group": "Pbam", "property": "Mössbauer parameters", "of": {"nucleus": "151Eu"}, "method": {"name": "r²SCAN+rVV10", "program": "dft", "known_error": "In our tests its isomer shifts missed 26 measured ones by 1.3 mm/s on average, of a range of 14."}, "notes": ["The parameters are for atoms at rest. Velocities are for the γ ray of 21.54 keV. The coupling is eQVzz, for the ground level's tabulated quadrupole moment Q of +903 mb (Stone, IAEA, INDC(NDS)-0833, 2021).", "The isomer shift is against EuF₃, from the density at the nucleus by a straight line that is fitted to the measured shifts of 26 sites. It spreads the shifts of Eu(II) about half as widely again as they are measured. For Eu(III) it has held only in oxides and a fluoride. Beside Cl and Br, r²SCAN left that ion partly divalent, and its shift 4 mm/s too low. We haven't compared this nucleus's calculated couplings with measured ones.", "Spin–orbit coupling is left out, which can move the gradients at and beside Eu and I. In our tests it moved some heavy elements' by next to nothing, and Bi's in Bi₂Se₃ by over half.", "The gradients are those of the magnetic state, whose order, uneven filling of the orbitals or slight distortion can give a site a gradient or an asymmetry that the structure's symmetry forbids.", "The line was fitted to shifts from −13.6 to +0.8 mm/s, so one outside that range may be further off.", "The remaining notes are on the crystal's structure and ground state.", "r²SCAN can make the volume of a compound of divalent Eu 5% too small.", "r²SCAN puts europium's filled 4f states too high, so the real gap may be much wider than r²SCAN's.", "With spin–orbit coupling a gap in r²SCAN+rVV10 is usually too narrow, so it needn't be nearer the real one than the gap without.", "r²SCAN+rVV10 can choose the wrong magnetic order, or give one to a crystal that really has none."], "caution": "The crystal's structure or ground state is in some doubt; see the notes after the results.", "values": {"sites": {"Eu": {"isomer_shift_mm_per_s": -13.7, "quadrupole_coupling_mm_per_s": -6.5, "Vzz_1e21_V_per_m2": -5.17, "asymmetry": 0.71, "Vzz_axis": "towards a neighbouring I"}}}, "structure": {"cell": {"a": 8.736, "b": 14.356, "c": 4.85}, "sites": [["K", "4g", 0.0912, 0.3187, 0], ["Eu", "2b", 0, 0, 0.5], ["I", "4g", 0.24, 0.0484, 0], ["I", "4h", 0.1282, 0.7911, 0.5]], "relaxed_in": "r²SCAN+rVV10", "starting_structure": "a guess, made by putting other elements into another crystal's structure, and relaxing or resizing it with learned potentials"}, "ground_state": {"method": "r²SCAN+rVV10", "program": "dft", "energy_above_hull_meV_per_atom": 3, "magnetic_order": "ferromagnetic", "kind_of_order_is_decided_in_this_method": false}, "notes_on_the_results": {"notes": ["No hyperfine field is given, since in our tests at Eu and Gd its contact part was 3 to 8 times the whole measured field.", "The remaining notes are on the crystal's structure and ground state.", "The magnetic order is undecided, since the lowest states are too close to rank with confidence.", "The gap depends on the order: in r²SCAN+rVV10 and on the same k-points, another state, with opposed spins and no net moment, has a gap that is 0.07 eV wider."]}, "run_times": {"this_property": ["r²SCAN+rVV10 single point with electric field gradients (14 atoms, 80 k-points, spin-polarised): 26 s on 16 vCPUs (AMD EPYC)."]}}